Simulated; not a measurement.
{"formula": "C16H11Cl2NOS", "space_group": "P-1", "property": "electric field gradients and quadrupole couplings", "method": {"name": "r²SCAN+rVV10", "program": "dft", "known_error": "In our tests on 74 crystals, 83 quadrupole couplings of various elements lay typically 10% from the measured ones, and within 25% four times in five, though small ones can be far off."}, "notes": ["The gradients are for atoms at rest. Vzz is the tensor's principal value of largest size. A coupling is the size of eQVzz/h, for the isotope's tabulated quadrupole moment Q (Stone, IAEA, INDC(NDS)-0833, 2021). A site's number counts its element's sites in the structure's order.", "Our tests had no ²H, and no ¹⁴N in a molecule. Where water or a CH₃, NH₃ or NH₄ group turns, a measured coupling is an average, and can be far smaller.", "The remaining notes are on the crystal's structure and ground state.", "In a crystal of molecules, the gap in r²SCAN+rVV10 was typically 35 to 45% narrower than by G₀W₀ in our tests."], "caution": "Some of these results are doubtful; see the notes after them.", "structure": {"cell": {"a": 7.854, "b": 9.338, "c": 9.854, "alpha": 89.89, "beta": 76.86, "gamma": 83.05}, "sites": [["C", "2i", -0.0026, 0.1359, 0.1326], ["C", "2i", 0.0032, 1.0007, 0.8126], ["C", "2i", 0.1541, 0.7922, 0.9002], ["C", "2i", 0.1551, 0.0685, 0.7902], ["C", "2i", 0.2, 0.5888, 0.0619], ["C", "2i", 0.2564, 0.4335, 0.6021], ["C", "2i", 0.2825, 0.311, 0.5166], ["C", "2i", 0.307, 0.9968, 0.8205], ["C", "2i", 0.3083, 0.8581, 0.8733], ["C", "2i", 0.3143, 0.5986, 0.2776], ["C", "2i", 0.3322, 0.6439, 0.1279], ["C", "2i", 0.3889, 0.4593, 0.6676], ["C", "2i", 0.4346, 0.2141, 0.4987], ["C", "2i", 0.4384, 0.7585, 0.4303], ["C", "2i", 0.4553, 0.6348, 0.3467], ["C", "2i", 0.4698, 0.708, 0.0597], ["H", "2i", 0.0434, 0.6027, 0.9299], ["H", "2i", 0.1162, 0.9453, 0.2113], ["H", "2i", 0.1161, 0.1884, 0.1135], ["H", "2i", 0.1561, 0.176, 0.7487], ["H", "2i", 0.1359, 0.5074, 0.616], ["H", "2i", 0.1847, 0.6452, 0.3383], ["H", "2i", 0.3123, 0.4819, 0.278], ["H", "2i", 0.3731, 0.5564, 0.7317], ["H", "2i", 0.4281, 0.0462, 0.8014], ["H", "2i", 0.4526, 0.1181, 0.4335], ["H", "2i", 0.426, 0.2767, 0.8876], ["O", "2i", 0.1409, 0.4762, 0.1071], ["N", "2i", 0.1432, 0.653, 0.9537], ["S", "2i", 0.4861, 0.2328, 0.1114], ["Cl", "2i", 0.1209, 0.2738, 0.4324], ["Cl", "2i", 0.2546, 0.8866, 0.4481]], "relaxed_in": "r²SCAN+rVV10", "starting_structure": "a measured one from the Crystallography Open Database"}, "values": {"sites": {"C1": {"Vzz_1e21_V_per_m2": 2.54, "asymmetry": 0.33}, "C2": {"Vzz_1e21_V_per_m2": 3.09, "asymmetry": 0.05}, "C3": {"Vzz_1e21_V_per_m2": -2.69, "asymmetry": 0.16}, "C4": {"Vzz_1e21_V_per_m2": 2.71, "asymmetry": 0.14}, "C5": {"Vzz_1e21_V_per_m2": 3.33, "asymmetry": 0.54}, "C6": {"Vzz_1e21_V_per_m2": 2.45, "asymmetry": 0.28}, "C7": {"Vzz_1e21_V_per_m2": -3.44, "asymmetry": 0.67}, "C8": {"Vzz_1e21_V_per_m2": 2.63, "asymmetry": 0.27}, "C9": {"Vzz_1e21_V_per_m2": -2.2, "asymmetry": 0.34}, "C10": {"Vzz_1e21_V_per_m2": 1.25, "asymmetry": 0.97}, "C11": {"Vzz_1e21_V_per_m2": 1.84, "asymmetry": 0.83}, "C12": {"Vzz_1e21_V_per_m2": 2.99, "asymmetry": 0.07}, "C13": {"Vzz_1e21_V_per_m2": 2.07, "asymmetry": 0.23}, "C14": {"Vzz_1e21_V_per_m2": -3.4, "asymmetry": 0.73}, "C15": {"Vzz_1e21_V_per_m2": 2.22, "asymmetry": 0.3}, "C16": {"Vzz_1e21_V_per_m2": -2.57, "asymmetry": 0.52}, "H1": {"Vzz_1e21_V_per_m2": 2.67, "asymmetry": 0.22, "isotope": "2H", "quadrupole_coupling_size_MHz": 0.185, "highest_NQR_line_MHz": 0.149}, "H2": {"Vzz_1e21_V_per_m2": 2.87, "asymmetry": 0.06, "isotope": "2H", "quadrupole_coupling_size_MHz": 0.198, "highest_NQR_line_MHz": 0.152}, "H3": {"Vzz_1e21_V_per_m2": 2.83, "asymmetry": 0.08, "isotope": "2H", "quadrupole_coupling_size_MHz": 0.196, "highest_NQR_line_MHz": 0.15}, "H4": {"Vzz_1e21_V_per_m2": 2.89, "asymmetry": 0.07, "isotope": "2H", "quadrupole_coupling_size_MHz": 0.2, "highest_NQR_line_MHz": 0.153}, "H5": {"Vzz_1e21_V_per_m2": 2.84, "asymmetry": 0.07, "isotope": "2H", "quadrupole_coupling_size_MHz": 0.197, "highest_NQR_line_MHz": 0.151}, "H6": {"Vzz_1e21_V_per_m2": 2.67, "asymmetry": 0.05, "isotope": "2H", "quadrupole_coupling_size_MHz": 0.185, "highest_NQR_line_MHz": 0.141}, "H7": {"Vzz_1e21_V_per_m2": 2.7, "asymmetry": 0.03, "isotope": "2H", "quadrupole_coupling_size_MHz": 0.186, "highest_NQR_line_MHz": 0.141}, "H8": {"Vzz_1e21_V_per_m2": 2.83, "asymmetry": 0.07, "isotope": "2H", "quadrupole_coupling_size_MHz": 0.195, "highest_NQR_line_MHz": 0.15}, "H9": {"Vzz_1e21_V_per_m2": 2.86, "asymmetry": 0.07, "isotope": "2H", "quadrupole_coupling_size_MHz": 0.198, "highest_NQR_line_MHz": 0.152}, "H10": {"Vzz_1e21_V_per_m2": 2.88, "asymmetry": 0.08, "isotope": "2H", "quadrupole_coupling_size_MHz": 0.199, "highest_NQR_line_MHz": 0.153}, "H11": {"Vzz_1e21_V_per_m2": 2.8, "asymmetry": 0.07, "isotope": "2H", "quadrupole_coupling_size_MHz": 0.193, "highest_NQR_line_MHz": 0.148}, "O": {"Vzz_1e21_V_per_m2": -14.5, "asymmetry": 0.35, "isotope": "17O", "quadrupole_coupling_size_MHz": 8.96, "highest_NQR_line_MHz": 2.63}, "N": {"Vzz_1e21_V_per_m2": -6.74, "asymmetry": 0.53, "isotope": "14N", "quadrupole_coupling_size_MHz": 3.33, "highest_NQR_line_MHz": 2.94}, "S": {"Vzz_1e21_V_per_m2": -23.9, "asymmetry": 0.75, "isotope": "33S", "quadrupole_coupling_size_MHz": 40.2, "highest_NQR_line_MHz": 21.9}, "Cl1": {"Vzz_1e21_V_per_m2": 35.2, "asymmetry": 0.1, "Vzz_axis": "towards a neighbouring C", "isotope": "35Cl", "quadrupole_coupling_size_MHz": 69.5, "highest_NQR_line_MHz": 34.8}, "Cl2": {"Vzz_1e21_V_per_m2": 35.0, "asymmetry": 0.15, "Vzz_axis": "towards a neighbouring C", "isotope": "35Cl", "quadrupole_coupling_size_MHz": 69.1, "highest_NQR_line_MHz": 34.7}}}, "ground_state": {"method": "r²SCAN+rVV10", "program": "dft", "energy_above_hull_meV_per_atom": 261, "magnetic_order": "none"}, "notes_on_the_results": {"notes": ["By Löwdin's projections, Cl1's p orbital along the axis of Vzz holds 1.27 electrons, and the two across it 1.93 each on average; Cl2's p orbital along the axis of Vzz holds 1.27 electrons, and the two across it 1.93 each on average. These counts move charge from anions to cations, so they compare only between sites with like neighbours, and to about 0.03 electron. In our tests such counts followed large changes of a gradient, but not always those of about 10%.", "Where the asymmetry is near 1, Vzz's sign and axis say little.", "The remaining notes are on the crystal's structure and ground state.", "Its volume ends 6% smaller than in the measured structure from which it began. The calculation leaves out thermal and zero-point expansion."]}, "run_times": {"this_property": ["r²SCAN+rVV10 single point with electric field gradients (64 atoms, 60 k-points): 24 s on 16 vCPUs (AMD EPYC).", "r²SCAN+rVV10 single point (64 atoms, 60 k-points): 34 s on 16 vCPUs (AMD EPYC).", "Together these used 15 vCPU-minutes."]}}